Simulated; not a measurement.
{"formula": "Ti4TaPt5", "space_group": "P4/mmm", "property": "Bader charges", "method": {"name": "r²SCAN, with Bader's analysis of the density", "program": "our DFT code", "known_error": "In our tests on over 100 crystals, our DFT code's and VASP's mean charges of an element differed by 0.01 e in the median, and by about 0.3 e at most, in perchlorates, where our DFT code's match a calculation with all the electrons."}, "notes": ["Sites are numbered by element in the order of the structure's list, and are given only where an element's atoms differ by 0.05 e or more.", "A Bader charge is not an oxidation state: in a salt it's usually smaller, and in an alloy it also counts how the atoms share the space.", "Our own script averages the atoms' charges, and gives any maximum of the density on a bond between two like atoms of a non-metal or metalloid to those atoms.", "Electrons between the atoms, as in an electride, count as an atom's unless the density has a maximum there.", "The values leave out spin–orbit coupling.", "The remaining notes are on the crystal's structure and ground state.", "r²SCAN can give a metal moments that are too large, or that the real one lacks, and can choose the wrong order."], "caution": "The crystal's structure or ground state is in some doubt; see the notes after the results.", "structure": {"cell": {"a": 2.811, "c": 19.633}, "sites": [["Ti", "2g", 0, 0, 0.2033], ["Ti", "2g", 0, 0, 0.4011], ["Ta", "1a", 0, 0, 0], ["Pt", "1d", 0.5, 0.5, 0.5], ["Pt", "2h", 0.5, 0.5, 0.1035], ["Pt", "2h", 0.5, 0.5, 0.3025]], "relaxed_in": "r²SCAN", "starting_structure": "a calculated one from the Alexandria database"}, "values": {"mean_charges_e": {"Ti": 1.41, "Ta": 1.18, "Pt": -1.36}, "charges_of_unlike_sites_e": {"Pt1": -1.4, "Pt2": -1.3, "Pt3": -1.41}, "mean_basin_volumes_Å3": {"Ti": 9.8, "Ta": 13.4, "Pt": 20.5}}, "ground_state": {"method": "r²SCAN", "program": "our DFT code", "energy_above_hull_meV_per_atom": 14, "magnetic_order": "antiferromagnetic", "kind_of_order_is_decided_in_this_method": false}, "notes_on_the_results": {"notes": ["The remaining notes are on the crystal's structure and ground state.", "The magnetic order is undecided, since the lowest states are too close to rank with confidence."]}, "run_times": {"this_property": ["Our DFT code, r²SCAN single point with Bader charges (20 atoms, 512 k-points, spin-polarised): 86 s on 16 vCPUs (AMD EPYC)."]}}